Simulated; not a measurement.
{"material": "amorphous Si₆₅Na₃₅ oxide", "nominal_atomic_percent": {"Na": 14.14, "O": 59.6, "Si": 26.26}, "how_its_cells_were_made": "The learned potential PET-MAD-S 1.6 cooled 6 melts of about 99 atoms (starting temperature 3800 to 4200 K) at 84 to 93 K/ps, with its pressure corrected to DFT's, to 45% of their starting temperature, and then to 300 K in a few ps. VASP, in r²SCAN+rVV10 without spin, then relaxed each glass's atoms and volume at 0 K. Springs kept the hot anions from pairing. So fast a quench leaves more disorder than a real glass has, and the composition may really crystallise or unmix.", "cell": "Number 5 of 6. One cell's values scatter about the glass's.", "atoms_in_the_cell": {"Na": 14, "O": 59, "Si": 26}, "structure": {"method": "A learned potential's quench, last relaxed in r²SCAN+rVV10 by our DFT code.", "cubic_cell_side_angstrom": 11.338, "positions_angstrom": {"Na": [[3.87, 4.96, 7.35], [1.36, 2.95, 9.95], [10.63, 8.51, 10.14], [9.77, 5.7, 11.22], [4.35, 9.44, 5.58], [6.72, 2.21, 8.82], [5.78, 2.69, 5.64], [7.49, 10.08, 10.03], [1.06, 10.75, 10.88], [6.39, 10.05, 3.48], [10.75, 8.75, 5.7], [1.97, 7.47, 11.0], [9.53, 10.82, 8.22], [5.43, 6.53, 3.74]], "O": [[7.87, 0.39, 0.62], [3.98, 10.37, 9.57], [11.25, 10.66, 6.85], [0.92, 1.76, 0.45], [8.42, 8.59, 6.37], [6.11, 8.24, 4.96], [7.4, 6.87, 11.24], [5.96, 5.59, 9.49], [7.07, 2.85, 1.61], [1.33, 9.01, 9.35], [8.49, 8.89, 3.91], [5.65, 8.32, 9.96], [2.51, 5.48, 0.9], [1.81, 9.49, 3.72], [9.25, 4.16, 1.73], [9.05, 4.4, 6.32], [0.19, 5.31, 1.88], [9.98, 10.83, 10.62], [4.17, 2.47, 3.67], [9.0, 7.18, 1.89], [8.47, 4.78, 8.79], [4.78, 6.37, 0.22], [9.74, 6.69, 7.43], [4.55, 4.68, 2.28], [2.19, 0.34, 8.01], [7.16, 6.68, 7.58], [4.23, 3.74, 11.17], [0.21, 6.29, 10.05], [1.11, 8.98, 1.1], [7.81, 3.93, 3.98], [9.22, 9.72, 1.55], [3.64, 1.59, 1.27], [6.22, 4.02, 7.47], [6.02, 0.03, 5.65], [7.35, 0.16, 8.15], [11.28, 2.83, 2.8], [10.18, 0.76, 1.76], [8.11, 6.43, 4.8], [10.2, 4.94, 4.07], [2.24, 4.77, 8.97], [7.02, 5.48, 2.04], [5.49, 9.63, 7.62], [4.85, 0.86, 7.87], [2.06, 0.13, 5.42], [5.76, 1.59, 11.1], [2.19, 9.29, 6.81], [1.19, 0.63, 2.9], [3.38, 1.57, 9.95], [6.41, 8.07, 2.12], [10.92, 8.39, 3.24], [1.86, 7.08, 2.89], [2.26, 4.48, 3.35], [8.68, 8.56, 9.01], [3.66, 11.23, 3.37], [3.59, 7.92, 8.47], [4.44, 4.73, 4.97], [5.84, 0.73, 2.32], [11.12, 4.59, 8.06], [1.31, 6.88, 7.66]], "Si": [[8.47, 7.69, 7.73], [1.71, 5.59, 2.31], [2.1, 11.07, 3.86], [6.71, 1.37, 1.09], [7.65, 8.02, 5.04], [4.21, 2.13, 11.21], [1.46, 10.8, 6.8], [1.99, 8.29, 8.12], [3.6, 0.43, 8.79], [6.92, 5.2, 8.23], [0.93, 5.65, 8.77], [5.95, 6.82, 10.52], [4.06, 5.04, 0.78], [1.1, 8.53, 2.6], [7.75, 4.09, 2.35], [8.77, 4.97, 4.84], [9.43, 8.57, 2.63], [9.66, 5.09, 7.67], [4.31, 1.2, 2.69], [7.39, 7.01, 1.54], [3.83, 4.1, 3.67], [4.67, 9.04, 8.88], [10.59, 4.25, 2.66], [0.29, 1.52, 1.86], [6.09, 11.18, 7.22], [9.43, 11.12, 0.73]]}}, "density": {"method": "The volume that VASP's r²SCAN+rVV10 gave after the learned potential's quench.", "known_error": "It was 4% from the measured density (root mean square) in 45 oxide glasses and dense films.", "g_per_cm3": 2.27}, "thermal_conductivity": {"method": "Calculated by the harmonic theory of Allen and Feldman, in r²SCAN+rVV10 without spin, by our plane-wave PAW DFT code. That relaxed the cell's atoms again at its volume, to 0.003 eV/Å, and found its force constants by perturbation theory, at 500 eV and Γ. They were interpolated to 4×4×4 wavevectors, with the long-ranged forces of the Born charges. A mode's diffusivity sums its couplings to the others by the heat flux, and we gave that sum's delta function a Gaussian's standard deviation of 1.3 meV, which is four spacings of the lower half of the modes. The modes have Bose–Einstein statistics, and the structure is frozen at every temperature. Anharmonicity, the long free paths of sound waves, any electrons' heat and a film's interfaces are left out.", "known_error": "It usually reads low, and it failed its check on films. For about 55 bulk oxide glasses at room temperature, it gave a median 0.8 of the measured value, and 0.65 to 1.1 for eight in ten. About a quarter of those were measured as diffusivities, which we multiplied by our own heat capacities. For 19 oxide and nitride films the median was 0.8 too, but that range was 0.5 to 1.6, and it predicted the changes between one laboratory's films no better than assuming none. In–Zn and In–Ga–Zn oxides read 0.45 to 0.75, and no oxide of Hf or Zr could be checked. Other temperatures are nearly unchecked, and the cold values can be much lower still, as Si₃N₄'s was at 100 K.", "cautions": ["Some of these results are doubtful; see the notes after them."], "at_300_k_w_per_m_k": 0.725, "along_x_y_and_z_at_300_k_w_per_m_k": [0.758, 0.795, 0.621], "by_temperature_w_per_m_k": {"100 K": 0.402, "150 K": 0.53, "200 K": 0.616, "250 K": 0.678, "300 K": 0.725, "400 K": 0.791, "500 K": 0.833, "600 K": 0.861}, "notes_on_the_results": {"cautions": ["In this cell, some interpolated modes away from Γ are imaginary, and are left out."]}}, "dielectric_response": {"method": "Perturbation theory in r²SCAN+rVV10 by our DFT code, on a shifted 2×2×2 mesh, with the ions' part from the harmonic modes at Γ. One soft mode can dominate that part in a cell.", "known_error": "These weren't themselves checked against measurements. In 356 oxide cells both constants were a median 2% above those of a method in VASP, whose static constant erred by about 25% against measured oxides. That one was 1.6 to 1.8 times too high for five of nine films with much La or Zr, and only 0.4 to 0.6 of the four highest measured constants, those of Nb₂O₅, SrTa₂O₆, LaLuO₃ and a bismuth borate.", "electronic_dielectric_constant": 2.17, "static_dielectric_constant": 5.87, "mean_born_charges_e": {"Na": 1.07, "O": -1.58, "Si": 3.0}}, "run_times": ["r²SCAN+rVV10 relaxation, perturbation theory with a field and Allen–Feldman sums in our DFT code (99 atoms): 462 s on 16 vCPUs (AMD EPYC)."]}